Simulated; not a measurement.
{"formula": "Na3TaF8", "space_group": "C2/c", "property": "orbital make-up of the electronic states", "method": {"name": "r²SCAN, with Löwdin's projections of the states", "program": "our DFT code", "known_error": "In our tests on 61 crystals, our DFT code and VASP agreed within 0.05 eV on a centre and 1 point on a share nine times in ten, but another choice of orbitals often changes a share by 10 to 60% of itself, and typically moves a centre by 0.1 eV, or by 0.3 for an early metal's d and 0.7 for a metal's p."}, "notes": ["Our DFT code projects the states on free atoms' orbitals, made orthogonal by Löwdin's method, and our own script averages over energy, so counts and shares are approximate.", "A shell's centre is the mean energy of the middle 80% of its filled states, over all its element's atoms, and its marks are the means around their 10% and 90% points. Its count includes its share of the bonds, so a formally empty shell has one too.", "What a shell has below the lowest energy that is counted, as in the 2s bands of N, O and F, is left out, so its count can be short.", "Energies are from the valence-band top, and states are counted down to −12 eV. A shell may have gaps between its marks, so its centre is a mean and needn't be a level. Weight in a distant band can pull a mark far out, and the centre too.", "The shares of the highest filled and the lowest empty state are means over any states that are degenerate with them. Those within 0.3 eV can differ, since a flatter band nearby can outweigh that state.", "The rest of the states lies in shells that aren't named, such as most elements' outer s, or in no orbital, as between the atoms. Most metals' empty p shells aren't projected on, so their neighbours' counts and shares take in part of that weight.", "These states are calculated without spin–orbit coupling, which would split Ta 5d.", "The remaining notes are on the crystal's structure and ground state.", "The gap of a halide in r²SCAN is typically 25 to 35% too narrow, by our tests."], "caution": "The crystal's structure or ground state is in some doubt; see the notes after the results.", "structure": {"cell": {"a": 11.506, "b": 5.336, "c": 11.084, "beta": 120.81}, "sites": [["Na", "4c", 0.25, 0.25, 0], ["Na", "8f", 0.1352, 0.2421, 0.6008], ["Ta", "4e", 0, 0.3164, 0.25], ["F", "8f", 0.0575, 0.4614, 0.9174], ["F", "8f", 0.062, 0.1276, 0.1387], ["F", "8f", 0.1563, 0.1102, 0.3909], ["F", "8f", 0.1676, 0.487, 0.7858]], "relaxed_in": "r²SCAN", "starting_structure": "a measured one from the Crystallography Open Database"}, "values": {"filled_shells": {"Ta 5d": {"electrons_per_atom": 2.0, "centre_eV": -3.63, "lower_mark_eV": -3.9, "upper_mark_eV": -3.0}, "F 2p": {"electrons_per_atom": 5.6, "centre_eV": -1.77, "lower_mark_eV": -3.7, "upper_mark_eV": -0.4}}, "shares_within_0.3_eV_of_the_valence_band_top_percent": {"F 2p": 100}, "shares_within_0.3_eV_of_the_conduction_band_bottom_percent": {"Ta 5d": 76, "F 2p": 18, "the rest": 5}, "shares_of_the_highest_filled_state_percent": {"F 2p": 100}, "shares_of_the_lowest_empty_state_percent": {"Ta 5d": 76, "F 2p": 17, "the rest": 7}}, "ground_state": {"method": "r²SCAN", "program": "our DFT code", "energy_above_hull_meV_per_atom": 0, "magnetic_order": "none"}, "notes_on_the_results": {"notes": ["The remaining notes are on the crystal's structure and ground state.", "Learned potentials relaxed some other structures of this formula and put them higher, and DFT didn't calculate them, so one may still be lower."]}, "run_times": {"this_property": ["Our DFT code, r²SCAN single point with density of states (24 atoms, 6×6×6 k-mesh, 12×12×12 k-mesh for the density of states): 81 s on 16 vCPUs (AMD EPYC)."]}}